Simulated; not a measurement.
{"step": "cyclo[C(CHCH3)CHCHCHCH]* → cyclo[C(CHCH3)CCHCHCH]* + H*", "face": "NiSi₂(111)", "about": "Part of a network of reactions for the thermal atomic layer deposition of NiSi2 on itself. The slab was cut from the crystal at rev-vdW-DF2's lattice (a = 5.437 Å), and is 10.9 Å thick, with its lowest 50% of atoms held and Si outermost. In rev-vdW-DF2 it had the lowest surface energy of 18 endings of 9 low-index faces that aren't polar, each in its smallest cell, at chemical potentials midway between those of the film's equilibria with its two neighbouring solids. In rev-vdW-DF2's tests of this slab with Cl, CO and an adatom, a finer k-mesh than the energies' moved an energy of adsorption by up to 0.02 eV (2.5%), a wider cell (where the site was the same) by 0.009 eV (1.1%), and more held layers by 0.01 eV (1.2%), where the percentages are of those energies' mean size.", "method": "Plane-wave PAW DFT in our DFT code. rev-vdW-DF2 made the structures and vibrations, from starts that learned potentials proposed, and r²SCAN+rVV10, optB88-vdW and RPBE are single points on those structures. optB88-vdW is close kin to rev-vdW-DF2, so their agreement shows little, and RPBE has no dispersion, so it binds large fragments too weakly. A star marks what is adsorbed. Each fragment is alone in its cell on a clean face, where a film that grows is crowded and rough. Energies are electronic, with no zero-point energy unless they say so. The slab is Ni36Si72, with its lowest 54 atoms held, in a cell of 1.15 nm² by 30 Å, with a dipole correction. Its k-mesh is 2×2 shifted for structures and 3×3 shifted for energies, which are extrapolated from a Gaussian smearing of 0.2 eV. Each energy had a search for lower electronic states. rev-vdW-DF2's also tested for a magnet, and the other methods have spin only where it found one. Wavenumbers are with the slab held still, so by the reduced mass the stretch of a bond to one of its atoms is too low, by up to about half where that atom is much the lighter. Reactants and products are each at their lowest found, and apart, from runs that aren't among those timed here. Free molecules and solids were relaxed in rev-vdW-DF2 too, in cells and meshes of their own, and each method has one cutoff for them and the slab. Atoms count as bonded within 1.22 times the sum of their covalent radii plus 0.1 Å, and hollows of different stacking aren't told apart.", "search": "The learned potential PET-MAD began 18 scans and 40 guesses with the bonds half made, and refined the lowest, which it also tried at 24 other places. Another learned potential climbed from 32 copies of the lowest tops. DFT tried 2 of the lowest paths, and a lower one may exist. Moves between sites and conformers are taken to be faster than the step. One calculator jumped between all these structures, which is the likely cause of any warning on its trajectory's energy.", "known_errors": ["Against 15 barriers of small molecules on Ru, Rh, Ir and NiAl, derived from measurements (three are those of functionals that match molecular beams, one of them RPBE), the mean absolute error was 0.41 eV (46% of the mean size) in rev-vdW-DF2, 0.50 (55%) in r²SCAN+rVV10, 0.35 (39%) in optB88-vdW and 0.16 (18%) in RPBE. On average rev-vdW-DF2 put the 7 from the gas 0.56 eV (77%) too low, the 5 splittings on the surface 0.29 eV (31%) too low and the 3 recombinations 0.28 eV (22%) too high. In rev-vdW-DF2, 29 differences between them of over 0.2 eV (0.87 on average) were 58% off, and 86% had the right sign. So rev-vdW-DF2 missed our pass mark (0.2 eV and 25%, with differences under 50% off and 85% right in sign). RPBE met it. Trends between faces are barely tested. No measured case had a halogen, a precursor or a large ligand, or was on Mo or a silicide.", "A random 162 steps were searched again on PET-MAD alone, about three times as hard and from another seed. In rev-vdW-DF2 its top was over 0.1 eV lower (about 14% of a typical barrier) in 24, and that much higher in 11. Only 10 of the lower ones were converged saddles that lead to the products, and those were at most 0.5 eV lower.", "As a test of the program alone, VASP made r²SCAN+rVV10 single points on the same structures for 1099 steps of smaller fragments without spin. Its barriers differed from our DFT code's by a mean 0.004 eV (0.6% of their mean size), and by at most 0.03."], "outcome": "The top is a saddle that was converged on DFT's forces, with a negative curvature along its mode. DFT relaxations from its two sides gave the structures before and after it. Those could stop at 0.05 eV/Å, so either may be a shelf and no true minimum.", "top_above_the_reactants_eV": {"rev-vdW-DF2": 1.65, "r²SCAN+rVV10": 1.61, "optB88-vdW": 1.73, "RPBE": 1.7, "range": "0.12 eV, 7% of their mean size (0.12 eV without RPBE)"}, "top_above_the_free_molecule_eV": {"rev-vdW-DF2": -0.56, "r²SCAN+rVV10": -0.84, "optB88-vdW": -0.5, "RPBE": 0.82, "range": "1.66 eV, 244% of their mean size (0.34 eV without RPBE)", "signs": "differ, but only by RPBE's"}, "reaction_energy_eV": {"rev-vdW-DF2": 0.54, "r²SCAN+rVV10": 0.42, "optB88-vdW": 0.56, "RPBE": 0.62, "range": "0.20 eV, 37% of their mean size (0.14 eV without RPBE)", "signs": "agree"}, "rates": {"about": "By transition-state theory, at kT/h over the highest in free energy of the top and the two sides, with no tunnelling, diffusion or count of equivalent paths. Where two fragments meet, a constant is per site, and is to be multiplied by both coverages. The adsorbate's atoms vibrate harmonically on a rigid slab, with imaginary modes and those under 50 cm⁻¹ raised to that, which understates the entropy of what is loosely bound.", "°C": [200, 300, 400], "forward": {"rev-vdW-DF2_zero_point_change_to_the_top_eV": -0.17, "rev-vdW-DF2_prefactor_over_the_top_at_300_°C_per_s": "8.4e+12", "log10_rate_constant_per_s": {"rev-vdW-DF2": [-2.9, -0.1, 1.9], "r²SCAN+rVV10": [-2.4, 0.3, 2.2], "optB88-vdW": [-3.7, -0.8, 1.3], "RPBE": [-3.4, -0.5, 1.5], "range": [1.3, 1.1, 0.9], "range_without_RPBE": [1.3, 1.1, 0.9]}}, "backward": {"rev-vdW-DF2_zero_point_change_to_the_top_eV": -0.07, "rev-vdW-DF2_prefactor_over_the_top_at_300_°C_per_s": "1.4e+13", "log10_rate_constant_per_s": {"rev-vdW-DF2": [2.0, 4.0, 5.4], "r²SCAN+rVV10": [1.2, 3.3, 4.8], "optB88-vdW": [1.4, 3.5, 5.0], "RPBE": [2.3, 4.3, 5.6], "range": [1.1, 1.0, 0.8], "range_without_RPBE": [0.8, 0.7, 0.6]}}, "from_the_gas": {"about": "Of an ideal gas that is trapped at every collision, and then either leaves or takes this step, on 15 sites a nm².", "collisions_per_site_and_s_at_10_Pa": [8400.0, 7600.0, 7100.0], "log10_chance_per_collision": {"rev-vdW-DF2": [0.0, -0.4, -1.0], "r²SCAN+rVV10": [0.0, 0.0, 0.0], "optB88-vdW": [-0.2, -0.7, -1.4], "RPBE": [-13.7, -12.3, -11.2], "range": [13.7, 12.3, 11.2], "range_without_RPBE": [0.2, 0.7, 1.4]}}}, "in_rev-vdW-DF2": {"apart": {"cyclo[C(CHCH3)CHCHCHCH]*": "C to 1 Si (×3)", "cyclo[C(CHCH3)CCHCHCH]*": "C to 1 Si (×2); C to 1 Ni and 1 Si", "H*": "H to 1 Si"}, "along_the_path": {"before": {"eV_against_the_top_on_the_structures_mesh": -1.2, "parting_C14–H15_Å": 1.09, "bonded": "C to 1 Si (×2)"}, "top": {"eV_against_the_top_on_the_structures_mesh": 0.0, "parting_C14–H15_Å": 1.56, "bonded": "C to 1 Si (×2); C to 1 Ni and 1 Si; H to 1 Si"}, "after": {"eV_against_the_top_on_the_structures_mesh": -0.63, "parting_C14–H15_Å": 2.79, "bonded": "C to 1 Si (×2); C to 1 Ni and 1 Si; H to 1 Si"}}, "at_the_top": {"bonds_to_the_slab_Å": {"C5–Si(s)": [1.93], "C12–Si(s)": [1.98], "C14–Ni(s)": [2.04], "C14–Si(s)": [2.33], "H15–Si(s)": [1.65]}, "own_bonds_Å": {"C1–C5": 1.52, "C5–C7": 1.48, "C7–C8": 1.43, "C8–C10": 1.38, "C10–C12": 1.45, "C7–C14": 1.42, "C12–C14": 1.51}, "bader_charge_e": -1.57, "bader_charges_e": {"C1": 0.03, "C5": -0.57, "C7": -0.03, "C8": -0.03, "C10": -0.03, "C12": -0.52, "C14": -0.31}, "work_function_eV": {"clean": 4.74, "with_it": 4.26}, "d_band_centre_of_the_bonded_atoms_when_clean_eV": -2.67, "largest_move_of_a_slab_atom_Å": 0.11, "wavenumbers_cm-1": "1142i 75 88 113 176 208 224 254 305 353 443 503 608 631 654 736 788 808 848 888 896 927 946 1007 1024 1068 1076 1100 1192 1237 1246 1303 1357 1398 1408 1434 1445 1454 2858 2928 2986 2999 3019 3107 3127", "structure_Å": "C1 0.00 0.00 2.70; H2 -1.08 0.18 2.56; H3 0.53 0.91 2.40; H4 0.18 -0.16 3.78; C5 0.47 -1.20 1.89; H6 1.57 -1.33 2.02; C7 -0.19 -2.49 2.17; C8 -1.17 -2.81 3.16; H9 -1.51 -2.11 3.93; C10 -1.60 -4.11 3.00; H11 -2.30 -4.64 3.64; C12 -0.93 -4.69 1.85; H13 -0.62 -5.74 1.89; C14 0.03 -3.63 1.34; H15 1.49 -4.18 1.48; Si(s) 0.34 -1.06 -0.03; Si(s) -1.66 -4.53 0.02; Ni(s) 0.28 -3.36 -0.66; Si(s) 2.31 -4.50 0.09"}}, "notes": ["No barrier was sought between the gas and its adsorbed state."], "run_times": ["a search for a fragment's poses with the learned potential PET-MAD (123 atoms): 1,115 s on 16 vCPUs (AMD EPYC).", "a search for a step's saddles with the learned potential PET-MAD (123 atoms): 1,509 s on 16 vCPUs (AMD EPYC).", "rev-vdW-DF2 search for a saddle and its ends in our DFT code, with the learned potential PET-MAD choosing the steps (123 atoms): 770 s on 16 vCPUs (AMD EPYC).", "rev-vdW-DF2 relaxation of a slab in our DFT code (108 atoms): 33 s on 16 vCPUs (AMD EPYC).", "rev-vdW-DF2 single point on a slab in our DFT code, with a search for lower electronic states, 3 runs (108 to 123 atoms): 26 to 335 s each on 16 vCPUs (AMD EPYC).", "r²SCAN+rVV10 single point on a slab in our DFT code, with a search for lower electronic states, 2 runs (108 to 123 atoms): 154 to 172 s each on 16 vCPUs (AMD EPYC).", "optB88-vdW single point on a slab in our DFT code, with a search for lower electronic states, 2 runs (108 to 123 atoms): 47 to 107 s each on 16 vCPUs (AMD EPYC).", "RPBE single point on a slab in our DFT code, with a search for lower electronic states, 2 runs (108 to 123 atoms): 34 to 46 s each on 16 vCPUs (AMD EPYC).", "searches for saddles and their ends with a learned potential, and not DFT (123 atoms): 20 s on one shared H100.", "rev-vdW-DF2 force constants of an adsorbate by finite differences in our DFT code, 3 runs (123 atoms): 624 to 809 s each on 16 vCPUs (AMD EPYC)."]}